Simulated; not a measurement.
{"formula": "ScPd5P", "space_group": "P4/mmm", "property": "band gap", "method": {"name": "HSE06, without phonons or spin–orbit coupling", "program": "dft", "known_error": "In our tests HSE06 closed several narrow gaps, of up to 0.3 eV, and an optical one of 0.75 eV. A zero can also be false where the real crystal has a lower symmetry."}, "values": {"band_gap_eV": 0.0}, "structure": {"cell": {"a": 3.949, "c": 6.888}, "sites": [["Sc", "1a", 0, 0, 0], ["Pd", "1c", 0.5, 0.5, 0], ["Pd", "4i", 0, 0.5, 0.2944], ["P", "1d", 0.5, 0.5, 0.5]], "relaxed_in": "r²SCAN", "starting_structure": "a calculated one from the Alexandria database"}, "ground_state": {"method": "r²SCAN", "program": "dft", "energy_above_hull_meV_per_atom": 0, "band_gap_eV": 0.0, "magnetic_order": "none"}, "run_times": {"this_property": ["HSE06 single point with band energies (7 atoms, 128 k-points, bands at 4 k-points): 50 s on 16 vCPUs (AMD EPYC)."]}}